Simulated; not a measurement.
{"formula": "MnP4O11", "space_group": "P2_1/c", "property": "electric field gradients and quadrupole couplings", "method": {"name": "r²SCAN+U (U = 1.7 eV on Mn)", "program": "dft", "known_error": "In our tests on 74 crystals, none a known magnet or with a U, 83 quadrupole couplings lay typically 10% from the measured ones, but small ones can be far off, and in four salts with nearly degenerate d orbitals Fe's Mössbauer splittings were mostly 1.6 to 3 times too large."}, "notes": ["The gradients are for atoms at rest. Vzz is the tensor's principal value of largest size. A coupling is the size of eQVzz/h, for the isotope's tabulated quadrupole moment Q (Stone, IAEA, INDC(NDS)-0833, 2021). A site's number counts its element's sites in the structure's order.", "The gradients are those of the magnetic state, whose order, uneven filling of the orbitals or slight distortion can give a site a gradient or an asymmetry that the structure's symmetry forbids. Where it makes a site's atoms differ, the largest is given. An NQR line leaves out the hyperfine field of that order, which would split it.", "The remaining notes are on the crystal's structure and ground state.", "In our tests on oxides of divalent Mn or Ni, the gap in r²SCAN with a U was mostly too narrow, by up to 1.8 eV.", "r²SCAN+U can choose the wrong magnetic order, or give one to a crystal that really has none."], "caution": "Some of these results are doubtful; see the notes after them.", "structure": {"cell": {"a": 8.284, "b": 12.501, "c": 11.423, "beta": 131.36}, "sites": [["Mn", "4e", 0.0086, 0.469, 0.2368], ["P", "4e", 0.0006, 0.7113, 0.4001], ["P", "4e", 0.3445, 0.5035, 0.1598], ["P", "4e", 0.3508, 0.1517, 0.1007], ["P", "4e", 0.3504, 0.6672, 0.732], ["O", "4e", 0.0018, 0.6023, 0.3521], ["O", "4e", 0.0368, 0.1926, 0.6885], ["O", "4e", 0.1661, 0.2172, 0.0695], ["O", "4e", 0.2115, 0.5316, 0.1984], ["O", "4e", 0.2242, 0.7334, 0.578], ["O", "4e", 0.2209, 0.6047, 0.751], ["O", "4e", 0.2598, 0.0131, 0.5001], ["O", "4e", 0.2915, 0.0829, 0.9746], ["O", "4e", 0.4644, 0.0933, 0.26], ["O", "4e", 0.4849, 0.1017, 0.7643], ["O", "4e", 0.4873, 0.7435, 0.3625]], "relaxed_in": "r²SCAN+U (U = 1.7 eV on Mn)", "starting_structure": "a measured one from the Crystallography Open Database"}, "values": {"sites": {"Mn": {"Vzz_1e21_V_per_m2": -0.68, "asymmetry": 0.95, "Vzz_axis": "at 23° to its shortest bond (to O)", "isotope": "55Mn", "quadrupole_coupling_size_MHz": 5.45, "highest_NQR_line_MHz": 1.45}, "P1": {"Vzz_1e21_V_per_m2": -9.98, "asymmetry": 0.41}, "P2": {"Vzz_1e21_V_per_m2": -9.57, "asymmetry": 0.52}, "P3": {"Vzz_1e21_V_per_m2": -6.56, "asymmetry": 0.29}, "P4": {"Vzz_1e21_V_per_m2": -5.68, "asymmetry": 0.39}, "O1": {"Vzz_1e21_V_per_m2": 9.07, "asymmetry": 0.03, "isotope": "17O", "quadrupole_coupling_size_MHz": 5.61, "highest_NQR_line_MHz": 1.68}, "O2": {"Vzz_1e21_V_per_m2": 8.96, "asymmetry": 0.08, "isotope": "17O", "quadrupole_coupling_size_MHz": 5.54, "highest_NQR_line_MHz": 1.66}, "O3": {"Vzz_1e21_V_per_m2": 14.3, "asymmetry": 0.28, "isotope": "17O", "quadrupole_coupling_size_MHz": 8.88, "highest_NQR_line_MHz": 2.62}, "O4": {"Vzz_1e21_V_per_m2": 8.87, "asymmetry": 0.19, "isotope": "17O", "quadrupole_coupling_size_MHz": 5.49, "highest_NQR_line_MHz": 1.63}, "O5": {"Vzz_1e21_V_per_m2": 13.6, "asymmetry": 0.38, "isotope": "17O", "quadrupole_coupling_size_MHz": 8.45, "highest_NQR_line_MHz": 2.47}, "O6": {"Vzz_1e21_V_per_m2": 8.62, "asymmetry": 0.12, "isotope": "17O", "quadrupole_coupling_size_MHz": 5.34, "highest_NQR_line_MHz": 1.6}, "O7": {"Vzz_1e21_V_per_m2": 8.68, "asymmetry": 0.14, "isotope": "17O", "quadrupole_coupling_size_MHz": 5.37, "highest_NQR_line_MHz": 1.61}, "O8": {"Vzz_1e21_V_per_m2": 8.37, "asymmetry": 0.15, "isotope": "17O", "quadrupole_coupling_size_MHz": 5.18, "highest_NQR_line_MHz": 1.55}, "O9": {"Vzz_1e21_V_per_m2": 13.1, "asymmetry": 0.45, "isotope": "17O", "quadrupole_coupling_size_MHz": 8.09, "highest_NQR_line_MHz": 2.34}, "O10": {"Vzz_1e21_V_per_m2": 13.3, "asymmetry": 0.4, "isotope": "17O", "quadrupole_coupling_size_MHz": 8.21, "highest_NQR_line_MHz": 2.39}, "O11": {"Vzz_1e21_V_per_m2": 14.3, "asymmetry": 0.36, "isotope": "17O", "quadrupole_coupling_size_MHz": 8.82, "highest_NQR_line_MHz": 2.58}}}, "ground_state": {"method": "r²SCAN+U", "program": "dft", "energy_above_hull_meV_per_atom": 0, "magnetic_order": "antiferromagnetic", "kind_of_order_is_decided_in_this_method": false}, "notes_on_the_results": {"notes": ["By Löwdin's projections, Mn's d orbitals hold 5.16 electrons, and dxy + dx²−y² − (dxz + dyz)/2 − dz² is −0.01, with z along the axis of Vzz. These counts move charge from anions to cations, so they compare only between sites with like neighbours, and to about 0.03 electron. A positive imbalance makes Vzz more positive, but uneven p orbitals, which aren't counted, often outweigh it.", "Where the asymmetry is near 1, Vzz's sign and axis say little.", "The remaining notes are on the crystal's structure and ground state.", "The magnetic order is undecided, since the lowest states are too close to rank with confidence.", "The gap depends on the order: in r²SCAN+U and on the same k-points, another state, with a net moment of 2.5 μB per formula unit, has a gap that is 0.07 eV narrower."]}, "run_times": {"this_property": ["r²SCAN+U single point with electric field gradients (64 atoms, 48 k-points, spin-polarised): 3.8 min on 16 vCPUs (AMD EPYC).", "r²SCAN+U single point (64 atoms, 48 k-points, spin-polarised): 4.2 min on 16 vCPUs (AMD EPYC).", "Together these used 2.1 vCPU-hours."]}}